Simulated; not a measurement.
{"material": "amorphous Hf₉₅Ge₅ oxide", "nominal_atomic_percent": {"Ge": 1.67, "Hf": 31.67, "O": 66.67}, "how_its_cells_were_made": "The learned potential PET-MAD-S 1.6 cooled 6 melts of about 99 atoms (starting temperature 4200 to 4500 K) at 92 to 99 K/ps, with its pressure corrected to DFT's, to 45% of their starting temperature, and then to 300 K in a few ps. VASP, in r²SCAN+rVV10 without spin, then relaxed each glass's atoms and volume at 0 K. Springs kept the hot anions from pairing. So fast a quench leaves more disorder than a real glass has, and the composition may really crystallise or unmix.", "cell": "Number 4 of 6. One cell's values scatter about the glass's.", "atoms_in_the_cell": {"Ge": 2, "Hf": 31, "O": 66}, "structure": {"method": "A learned potential's quench, last relaxed in r²SCAN+rVV10 by our DFT code.", "cubic_cell_side_angstrom": 10.746, "positions_angstrom": {"Ge": [[9.08, 1.46, 8.14], [5.09, 8.7, 7.93]], "Hf": [[9.72, 2.47, 5.12], [5.93, 1.25, 3.75], [1.29, 4.67, 10.53], [1.54, 2.85, 7.33], [5.67, 9.3, 1.96], [2.83, 9.79, 3.27], [9.66, 4.78, 7.99], [0.69, 7.81, 6.17], [0.26, 1.28, 0.09], [1.64, 2.0, 3.77], [7.62, 9.15, 9.88], [3.09, 6.31, 8.09], [10.18, 5.28, 3.1], [7.65, 6.68, 1.59], [7.52, 3.6, 1.07], [8.2, 7.46, 7.06], [8.75, 0.84, 2.35], [3.52, 1.91, 1.21], [5.14, 6.47, 10.33], [2.34, 10.56, 6.43], [8.36, 10.1, 5.12], [2.43, 7.14, 1.45], [10.25, 8.68, 1.93], [6.82, 4.68, 4.76], [2.07, 5.19, 4.72], [5.97, 1.05, 9.74], [6.5, 4.08, 8.52], [0.44, 8.85, 9.25], [4.53, 4.67, 2.71], [5.63, 7.64, 4.93], [4.67, 2.46, 6.34]], "O": [[10.36, 1.71, 3.34], [9.96, 10.51, 1.02], [6.65, 4.88, 2.63], [8.37, 3.05, 7.82], [4.59, 9.05, 3.95], [0.82, 9.64, 7.32], [5.61, 0.92, 5.66], [3.67, 8.8, 1.56], [9.19, 0.8, 6.52], [2.85, 3.61, 5.87], [4.8, 5.17, 8.77], [8.08, 1.4, 4.44], [9.52, 8.62, 5.85], [1.89, 0.76, 2.13], [0.76, 7.96, 0.3], [2.99, 0.7, 4.59], [10.25, 4.86, 9.83], [4.11, 7.84, 9.18], [10.04, 6.49, 7.08], [7.36, 6.47, 5.45], [5.95, 10.06, 8.75], [6.77, 10.52, 0.57], [6.94, 8.94, 5.99], [5.48, 2.28, 8.18], [7.09, 2.07, 2.25], [0.64, 3.83, 4.06], [7.01, 10.29, 3.29], [6.72, 7.82, 8.52], [0.44, 6.39, 4.55], [9.5, 9.89, 3.45], [9.29, 7.1, 2.83], [0.87, 1.59, 5.71], [2.73, 6.09, 10.35], [9.23, 8.62, 8.72], [8.24, 0.45, 9.26], [4.77, 7.32, 6.77], [8.7, 8.16, 0.61], [4.9, 3.35, 1.17], [3.88, 9.7, 7.15], [6.85, 5.4, 10.7], [3.02, 1.55, 7.38], [9.29, 2.26, 0.87], [1.92, 9.09, 5.03], [10.69, 1.99, 8.79], [5.04, 5.75, 4.46], [6.08, 3.99, 6.5], [2.88, 6.01, 3.16], [0.9, 5.48, 1.6], [2.98, 3.25, 2.93], [4.16, 0.99, 10.4], [4.46, 6.19, 1.38], [1.12, 10.58, 9.9], [1.44, 7.44, 8.26], [8.79, 4.17, 4.39], [1.74, 2.75, 0.26], [5.34, 3.15, 4.22], [1.93, 4.48, 8.46], [1.37, 8.46, 2.67], [8.91, 4.96, 1.56], [4.57, 0.49, 2.4], [6.97, 2.82, 10.07], [10.61, 3.74, 6.57], [2.33, 6.4, 6.23], [6.55, 7.7, 2.95], [7.84, 5.55, 7.99], [6.24, 8.0, 0.4]]}}, "density": {"method": "The volume that VASP's r²SCAN+rVV10 gave after the learned potential's quench.", "known_error": "It was 4% from the measured density (root mean square) in 45 oxide glasses and dense films.", "g_per_cm3": 9.01}, "thermal_conductivity": {"method": "Calculated by the harmonic theory of Allen and Feldman, in r²SCAN+rVV10 without spin, by our plane-wave PAW DFT code. That relaxed the cell's atoms again at its volume, to 0.003 eV/Å, and found its force constants by perturbation theory, at 500 eV and Γ. They were interpolated to 4×4×4 wavevectors, with the long-ranged forces of the Born charges. A mode's diffusivity sums its couplings to the others by the heat flux, and we gave that sum's delta function a Gaussian's standard deviation of 1.1 meV, which is four spacings of the lower half of the modes. The modes have Bose–Einstein statistics, and the structure is frozen at every temperature. Anharmonicity, the long free paths of sound waves, any electrons' heat and a film's interfaces are left out.", "known_error": "It usually reads low, and it failed its check on films. For about 55 bulk oxide glasses at room temperature, it gave a median 0.8 of the measured value, and 0.65 to 1.1 for eight in ten. About a quarter of those were measured as diffusivities, which we multiplied by our own heat capacities. For 19 oxide and nitride films the median was 0.8 too, but that range was 0.5 to 1.6, and it predicted the changes between one laboratory's films no better than assuming none. In–Zn and In–Ga–Zn oxides read 0.45 to 0.75, and no oxide of Hf or Zr could be checked. Other temperatures are nearly unchecked, and the cold values can be much lower still, as Si₃N₄'s was at 100 K.", "at_300_k_w_per_m_k": 0.82, "along_x_y_and_z_at_300_k_w_per_m_k": [0.814, 0.829, 0.816], "by_temperature_w_per_m_k": {"100 K": 0.408, "150 K": 0.557, "200 K": 0.672, "250 K": 0.757, "300 K": 0.82, "400 K": 0.899, "500 K": 0.944, "600 K": 0.971}}, "dielectric_response": {"method": "Perturbation theory in r²SCAN+rVV10 by our DFT code, on a shifted 2×2×2 mesh, with the ions' part from the harmonic modes at Γ. One soft mode can dominate that part in a cell.", "known_error": "These weren't themselves checked against measurements. In 356 oxide cells both constants were a median 2% above those of a method in VASP, whose static constant erred by about 25% against measured oxides. That one was 1.6 to 1.8 times too high for five of nine films with much La or Zr, and only 0.4 to 0.6 of the four highest measured constants, those of Nb₂O₅, SrTa₂O₆, LaLuO₃ and a bismuth borate.", "electronic_dielectric_constant": 4.23, "static_dielectric_constant": 18.0, "mean_born_charges_e": {"Ge": 3.92, "Hf": 4.94, "O": -2.44}}, "run_times": ["r²SCAN+rVV10 relaxation, perturbation theory with a field and Allen–Feldman sums in our DFT code (99 atoms): 789 s on 16 vCPUs (AMD EPYC)."]}